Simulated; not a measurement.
{"formula": "Lu2W3O12", "space_group": "C2/c", "property": "effective masses", "method": {"name": "r²SCAN without spin–orbit coupling or phonons, as the bare bands' conductivity masses, averaged over each edge's carriers at 300 K", "program": "The DFT code and BoltzTraP2 26.3.1"}, "notes": ["A carrier's mass is the harmonic mean over directions.", "The distance to the next band is the least at one k-point, among the states within 0.1 eV of the edge.", "Spin–orbit coupling on its heavy atoms can change the masses markedly.", "r²SCAN puts lutetium's filled 4f level too high, so it may form the valence top here or mix into it, where a real crystal's doesn't.", "Coordinates of k are in the reciprocal axes of the conventional cell.", "The remaining notes are on the crystal's structure and ground state.", "In a wide-gap oxide of Ti, V, Nb, Ta, Mo or W, the gap in r²SCAN is typically 0 to 15% below the measured edge of absorption, by our tests."], "caution": "Some of these results are doubtful; see the notes after them.", "values": {"electron_mass_mₑ": 3.5, "electron_masses_by_direction_mₑ": {"at 3° from the normal to the bc plane": 2.1, "along b": 3.9, "at 3° from c": 7.7}, "electron_density_of_states_mass_mₑ": 3.8, "effective_density_of_conduction_states_at_300_K_per_cm3": 1.9e+20, "conduction_bottom_at": "Γ", "distance_to_the_next_conduction_band_eV": 0.0, "hole_mass_mₑ": 5.2, "hole_masses_by_direction_mₑ": {"along c": 3.5, "along b": 4.9, "normal to the bc plane": 10}, "hole_density_of_states_mass_mₑ": 6.9, "effective_density_of_valence_states_at_300_K_per_cm3": 4.6e+20, "valence_top_at": "near k = (0.26, 1, 0.12)", "distance_to_the_next_valence_band_eV": 0.0}, "structure": {"cell": {"a": 7.497, "b": 11.179, "c": 11.154, "beta": 109.21}, "sites": [["Lu", "8f", 0.1661, 0.1234, 0.0919], ["W", "4e", 0, 0.8699, 0.25], ["W", "8f", 0.1478, 0.3902, 0.5548], ["O", "8f", 0.0517, 0.2806, 0.4399], ["O", "8f", 0.0636, 0.4618, 0.9217], ["O", "8f", 0.1307, 0.0483, 0.4575], ["O", "8f", 0.1304, 0.2073, 0.8954], ["O", "8f", 0.1726, 0.0379, 0.7216], ["O", "8f", 0.2243, 0.3147, 0.7048]], "relaxed_in": "r²SCAN", "starting_structure": "a calculated one from the Materials Project"}, "ground_state": {"method": "r²SCAN", "program": "dft", "energy_above_hull_meV_per_atom": 0, "magnetic_order": "none"}, "notes_on_the_results": {"on_the_method": {"known_error": "We have no test on bands as narrow as its electrons' and holes', whose masses depend strongly on the functional, and whose real carriers often hop as small polarons."}}, "run_times": {"this_property": ["r²SCAN single point with band energies, 6 runs (34 atoms, 24 k-points): from 17 s (bands at 12 k-points) to 1.9 min (bands at 320 k-points) on 16 vCPUs (AMD EPYC), summing to 6.2 min.", "r²SCAN single point with band energies (34 atoms, 24 k-points, bands at 1 k-point): 21 s on 4 vCPUs (AMD EPYC).", "BoltzTraP2, band interpolation and Boltzmann transport (34 atoms, 16 bands, 565 irreducible k-points): 31 s on 4 vCPUs (AMD EPYC).", "Together these used 1.7 vCPU-hours."]}}